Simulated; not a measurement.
{"formula": "LaFeCo3B", "space_group": "P6/mmm", "property": "Bader charges", "method": {"name": "r²SCAN, with Bader's analysis of the density", "program": "our DFT code", "known_error": "In our tests on over 100 crystals, our DFT code's and VASP's mean charges of an element differed by 0.01 e in the median, and by about 0.3 e at most, in perchlorates, where our DFT code's match a calculation with all the electrons."}, "notes": ["A Bader charge is not an oxidation state: in a salt it's usually smaller, and in an alloy it also counts how the atoms share the space.", "Our own script averages the atoms' charges, and gives any maximum of the density on a bond between two like atoms of a non-metal or metalloid to those atoms.", "Electrons between the atoms, as in an electride, count as an atom's unless the density has a maximum there.", "The remaining notes are on the crystal's structure and ground state.", "r²SCAN puts the magnetic metals Cr, Fe and Co too low in energy beside many of their compounds, so one that has been made can seem unstable, most of all where that element is among its competing phases.", "r²SCAN can give a metal moments that are too large, or that the real one lacks, and can choose the wrong order."], "caution": "The crystal's structure or ground state is in some doubt; see the notes after the results.", "values": {"mean_charges_e": {"La": 1.35, "Fe": 0.04, "Co": -0.29, "B": -0.52}, "mean_basin_volumes_Å3": {"La": 18.9, "Fe": 13.0, "Co": 12.7, "B": 8.4}}, "structure": {"cell": {"a": 5.177, "c": 6.761}, "sites": [["La", "1a", 0, 0, 0], ["La", "1b", 0, 0, 0.5], ["Fe", "2c", "1/3", "2/3", 0], ["Co", "6i", 0.5, 0, 0.2904], ["B", "2d", "1/3", "2/3", 0.5]], "relaxed_in": "r²SCAN", "starting_structure": "a guess, made by putting other elements into another crystal's structure, and relaxing or resizing it with learned potentials"}, "ground_state": {"method": "r²SCAN", "program": "our DFT code", "energy_above_hull_meV_per_atom": 138, "magnetic_order": "ferromagnetic", "kind_of_order_is_decided_in_this_method": false}, "notes_on_the_results": {"notes": ["The remaining notes are on the crystal's structure and ground state.", "The magnetic order is undecided, since the lowest states are too close to rank with confidence."]}, "run_times": {"this_property": ["Our DFT code, r²SCAN single point with Bader charges (12 atoms, 800 k-points, spin-polarised): 42 s on 16 vCPUs (AMD EPYC)."]}}